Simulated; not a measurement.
{"series": "On α-AlF₃(01-12) at its fivefold site, one Al atom takes one HCOO after another", "what_changes": "their number", "about": "These values are gathered from the members' own records, and the series may have further members that aren't given here. A pair of members is compared in the methods that have both. The methods disagree on it if two put it in opposite orders, each by more than any stated margin, and it's otherwise too close to tell if one is within that margin. Signs are counted likewise. A percentage is null where the mean size is within the margin. Agreement between methods doesn't show that they're right.", "quantities": [{"quantity": "the energy to take up the last ligand from its acid, in eV", "methods_and_checks": ["A model of a step in thermal atomic layer etching. Materials and reagents are varied systematically, so this pair needn't be a known or workable etch. Each value is the energy of its equation's right side less the left, so a large positive one is a very unfavourable step. What isn't in square brackets is a gas. Each gas is the one written molecule, though some would condense or form dimers, as those of Al and Ga do strongly. Plane-wave PAW DFT, with no zero-point terms. Learned potentials proposed the structures, r²SCAN+rVV10 converged them, and any other method is a single point on those. RPBE has no dispersion term, so can put a state that dispersion binds, as it does a large adsorbed molecule, far too high. This sort missed our check against the temperatures at which chlorosilanes and TiCl₄ begin to etch fluoride powders, which tests only an order. Over 17 cases, the energy of an atom's whole removal from one flat face in r²SCAN+rVV10 put 28 of 38 like pairs (74%) in the measured order, where the mark was 75% and chance gives 50%. Those cases rest on seven slabs, and no other ligand or sort of surface was tested. With two or more ligands on the atom, one search alone can miss a far lower form. "], "members": [{"member": "1", "note": "[surface] + HCOOH → [Al with 1 HCOO] + HF.", "r²SCAN+rVV10": -1.12, "HSE06-D3(BJ)": -1.06, "rev-vdW-DF2": -0.97, "RPBE": -0.48, "ωB97M-V": -1.13}, {"member": "2", "note": "[Al with 1 HCOO] + HCOOH → [Al with 2 HCOO] + HF. By a learned potential, the surface with 2 HCOO on its Al atom and 2 F fewer is metastable by about 1.2 eV.", "r²SCAN+rVV10": 0.1, "HSE06-D3(BJ)": 0.26, "rev-vdW-DF2": 0.2, "RPBE": 0.88, "ωB97M-V": 0.04}, {"member": "3", "note": "[Al with 2 HCOO] + HCOOH → [Al with 3 HCOO] + HF. With 3 HCOO, 1 of the surface's own F has gone to a new site, and that state's energy includes this, on which the methods can differ much. By a learned potential, the surface with 3 HCOO on its Al atom and 3 F fewer is metastable by about 2.1 eV.", "r²SCAN+rVV10": 0.67, "HSE06-D3(BJ)": 0.74, "rev-vdW-DF2": 0.78, "ωB97M-V": 0.63}]}, {"quantity": "the energy for the atom to leave with its ligands, in eV", "methods_and_checks": ["A model of a step in thermal atomic layer etching. Materials and reagents are varied systematically, so this pair needn't be a known or workable etch. Each value is the energy of its equation's right side less the left, so a large positive one is a very unfavourable step. What isn't in square brackets is a gas. Each gas is the one written molecule, though some would condense or form dimers, as those of Al and Ga do strongly. Plane-wave PAW DFT, with no zero-point terms. Learned potentials proposed the structures, r²SCAN+rVV10 converged them, and any other method is a single point on those. RPBE has no dispersion term, so can put a state that dispersion binds, as it does a large adsorbed molecule, far too high. This sort missed our check against the temperatures at which chlorosilanes and TiCl₄ begin to etch fluoride powders, which tests only an order. Over 17 cases, the energy of an atom's whole removal from one flat face in r²SCAN+rVV10 put 28 of 38 like pairs (74%) in the measured order, where the mark was 75% and chance gives 50%. Those cases rest on seven slabs, and no other ligand or sort of surface was tested. With two or more ligands on the atom, one search alone can miss a far lower form. "], "members": [{"member": "1", "note": "[Al with 1 HCOO] → [vacancy] + AlF₂(HCOO). In r²SCAN+rVV10 the vacancy can heal by 0.7 eV.", "r²SCAN+rVV10": 6.46, "HSE06-D3(BJ)": 5.94, "rev-vdW-DF2": 5.47, "RPBE": 3.55, "ωB97M-V": 6.26}, {"member": "2", "note": "[Al with 2 HCOO] → [vacancy] + AlF(HCOO)₂. By a learned potential, the surface with 2 HCOO on its Al atom and 2 F fewer is metastable by about 1.2 eV. In r²SCAN+rVV10 the vacancy can heal by 0.7 eV.", "r²SCAN+rVV10": 6.48, "HSE06-D3(BJ)": 5.81, "rev-vdW-DF2": 5.45, "RPBE": 2.94, "ωB97M-V": 6.34}, {"member": "3", "note": "[Al with 3 HCOO] → [vacancy] + Al(HCOO)₃. With 3 HCOO, 1 of the surface's own F has gone to a new site, and that state's energy includes this, on which the methods can differ much. By a learned potential, the surface with 3 HCOO on its Al atom and 3 F fewer is metastable by about 2.1 eV. In r²SCAN+rVV10 the vacancy can heal by 0.7 eV.", "r²SCAN+rVV10": 5.84, "HSE06-D3(BJ)": 5.14, "rev-vdW-DF2": 4.76, "ωB97M-V": 5.74}]}, {"quantity": "the energy of the whole removal from this site, in eV", "methods_and_checks": ["A model of a step in thermal atomic layer etching. Materials and reagents are varied systematically, so this pair needn't be a known or workable etch. Each value is the energy of its equation's right side less the left, so a large positive one is a very unfavourable step. What isn't in square brackets is a gas. Each gas is the one written molecule, though some would condense or form dimers, as those of Al and Ga do strongly. Plane-wave PAW DFT, with no zero-point terms. Learned potentials proposed the structures, r²SCAN+rVV10 converged them, and any other method is a single point on those. RPBE has no dispersion term, so can put a state that dispersion binds, as it does a large adsorbed molecule, far too high. This sort missed our check against the temperatures at which chlorosilanes and TiCl₄ begin to etch fluoride powders, which tests only an order. Over 17 cases, the energy of an atom's whole removal from one flat face in r²SCAN+rVV10 put 28 of 38 like pairs (74%) in the measured order, where the mark was 75% and chance gives 50%. Those cases rest on seven slabs, and no other ligand or sort of surface was tested. With two or more ligands on the atom, one search alone can miss a far lower form. "], "members": [{"member": "1", "note": "[surface] + HCOOH → [vacancy] + AlF₂(HCOO) + HF. In r²SCAN+rVV10 the vacancy can heal by 0.7 eV.", "r²SCAN+rVV10": 5.34, "HSE06-D3(BJ)": 4.89, "rev-vdW-DF2": 4.5, "RPBE": 3.07, "ωB97M-V": 5.13}, {"member": "2", "note": "[surface] + 2 HCOOH → [vacancy] + AlF(HCOO)₂ + 2 HF. In r²SCAN+rVV10 the vacancy can heal by 0.7 eV.", "r²SCAN+rVV10": 5.46, "HSE06-D3(BJ)": 5.01, "rev-vdW-DF2": 4.68, "RPBE": 3.35, "ωB97M-V": 5.25}, {"member": "3", "note": "[surface] + 3 HCOOH → [vacancy] + Al(HCOO)₃ + 3 HF. In r²SCAN+rVV10 the vacancy can heal by 0.7 eV.", "r²SCAN+rVV10": 5.49, "HSE06-D3(BJ)": 5.08, "rev-vdW-DF2": 4.77, "RPBE": 3.61, "ωB97M-V": 5.28}], "agreement": {"margin": 0.03, "all methods but RPBE": {"on_each_member's_sign": {"agree": 3, "disagree": 0}, "on_each_pair's_order": {"agree": 2, "disagree": 0, "too_close_to_tell": 1}}, "all methods": {"on_each_member's_sign": {"agree": 3, "disagree": 0}, "on_each_pair's_order": {"agree": 2, "disagree": 0, "too_close_to_tell": 1}}, "HSE06-D3(BJ) against r²SCAN+rVV10": {"on_each_member's_sign": {"agree": 3, "disagree": 0}, "on_each_pair's_order": {"agree": 2, "disagree": 0, "too_close_to_tell": 1}, "mean_difference": -0.437, "mean_absolute_difference_as_percent_of_the_mean_size": 8.0, "mean_absolute_difference_in_changes_between_members_as_percent_of_their_mean_size": 26.7}, "rev-vdW-DF2 against r²SCAN+rVV10": {"on_each_member's_sign": {"agree": 3, "disagree": 0}, "on_each_pair's_order": {"agree": 2, "disagree": 0, "too_close_to_tell": 1}, "mean_difference": -0.78, "mean_absolute_difference_as_percent_of_the_mean_size": 14.4, "mean_absolute_difference_in_changes_between_members_as_percent_of_their_mean_size": 80.0}, "ωB97M-V against r²SCAN+rVV10": {"on_each_member's_sign": {"agree": 3, "disagree": 0}, "on_each_pair's_order": {"agree": 2, "disagree": 0, "too_close_to_tell": 1}, "mean_difference": -0.21, "mean_absolute_difference_as_percent_of_the_mean_size": 3.9, "mean_absolute_difference_in_changes_between_members_as_percent_of_their_mean_size": 0.0}, "RPBE against r²SCAN+rVV10": {"on_each_member's_sign": {"agree": 3, "disagree": 0}, "on_each_pair's_order": {"agree": 2, "disagree": 0, "too_close_to_tell": 1}, "mean_difference": -2.09, "mean_absolute_difference_as_percent_of_the_mean_size": 38.4, "mean_absolute_difference_in_changes_between_members_as_percent_of_their_mean_size": 260.0}}}, {"quantity": "the energy of the whole removal from the bulk crystal, in eV", "methods_and_checks": ["A model of a step in thermal atomic layer etching. Materials and reagents are varied systematically, so this pair needn't be a known or workable etch. Each value is the energy of its equation's right side less the left, so a large positive one is a very unfavourable step. What isn't in square brackets is a gas. Each gas is the one written molecule, though some would condense or form dimers, as those of Al and Ga do strongly. Plane-wave PAW DFT, with no zero-point terms. Learned potentials proposed the structures, r²SCAN+rVV10 converged them, and any other method is a single point on those. RPBE has no dispersion term, so can put a state that dispersion binds, as it does a large adsorbed molecule, far too high. This sort missed our check against the temperatures at which chlorosilanes and TiCl₄ begin to etch fluoride powders, which tests only an order. Over 17 cases, the energy of an atom's whole removal from one flat face in r²SCAN+rVV10 put 28 of 38 like pairs (74%) in the measured order, where the mark was 75% and chance gives 50%. Those cases rest on seven slabs, and no other ligand or sort of surface was tested. With two or more ligands on the atom, one search alone can miss a far lower form. "], "members": [{"member": "1", "note": "[Al's share of the crystal] + HCOOH → AlF₂(HCOO) + HF.", "r²SCAN+rVV10": 3.08, "HSE06-D3(BJ)": 2.79, "rev-vdW-DF2": 2.57, "RPBE": 1.64, "ωB97M-V": 2.92}, {"member": "2", "note": "[Al's share of the crystal] + 2 HCOOH → AlF(HCOO)₂ + 2 HF.", "r²SCAN+rVV10": 3.2, "HSE06-D3(BJ)": 2.92, "rev-vdW-DF2": 2.75, "RPBE": 1.92, "ωB97M-V": 3.04}, {"member": "3", "note": "[Al's share of the crystal] + 3 HCOOH → Al(HCOO)₃ + 3 HF.", "r²SCAN+rVV10": 3.22, "HSE06-D3(BJ)": 2.98, "rev-vdW-DF2": 2.85, "RPBE": 2.19, "ωB97M-V": 3.07}], "agreement": {"margin": 0.03, "all methods but RPBE": {"on_each_member's_sign": {"agree": 3, "disagree": 0}, "on_each_pair's_order": {"agree": 2, "disagree": 0, "too_close_to_tell": 1}}, "all methods": {"on_each_member's_sign": {"agree": 3, "disagree": 0}, "on_each_pair's_order": {"agree": 2, "disagree": 0, "too_close_to_tell": 1}}, "HSE06-D3(BJ) against r²SCAN+rVV10": {"on_each_member's_sign": {"agree": 3, "disagree": 0}, "on_each_pair's_order": {"agree": 2, "disagree": 0, "too_close_to_tell": 1}, "mean_difference": -0.27, "mean_absolute_difference_as_percent_of_the_mean_size": 8.5, "mean_absolute_difference_in_changes_between_members_as_percent_of_their_mean_size": 35.7}, "rev-vdW-DF2 against r²SCAN+rVV10": {"on_each_member's_sign": {"agree": 3, "disagree": 0}, "on_each_pair's_order": {"agree": 2, "disagree": 0, "too_close_to_tell": 1}, "mean_difference": -0.443, "mean_absolute_difference_as_percent_of_the_mean_size": 14.0, "mean_absolute_difference_in_changes_between_members_as_percent_of_their_mean_size": 100.0}, "ωB97M-V against r²SCAN+rVV10": {"on_each_member's_sign": {"agree": 3, "disagree": 0}, "on_each_pair's_order": {"agree": 2, "disagree": 0, "too_close_to_tell": 1}, "mean_difference": -0.157, "mean_absolute_difference_as_percent_of_the_mean_size": 4.9, "mean_absolute_difference_in_changes_between_members_as_percent_of_their_mean_size": 7.1}, "RPBE against r²SCAN+rVV10": {"on_each_member's_sign": {"agree": 3, "disagree": 0}, "on_each_pair's_order": {"agree": 2, "disagree": 0, "too_close_to_tell": 1}, "mean_difference": -1.25, "mean_absolute_difference_as_percent_of_the_mean_size": 39.5, "mean_absolute_difference_in_changes_between_members_as_percent_of_their_mean_size": 292.9}}}]}